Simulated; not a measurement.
{"formula": "Ta0.25W0.75Se2", "space_group": "P6_3/mmc", "property": "random alloy", "of": {"alloy": "Ta1-xWxSe2", "x": 0.75}, "method": {"name": "r²SCAN+rVV10 on a special quasirandom cell of 48 atoms, at 0 K and without the entropy of mixing", "program": "The DFT code, and icet 4.0 for the arrangement", "known_error": "We have no test on such alloys, and in our tests on eight alloys of two metals, the mixing energy missed the measured or fitted one by 17 meV per atom on average, and by 48 in Cu–Au."}, "notes": ["The cell holds only 4 Ta atoms, so it is a rough stand-in for a random alloy.", "The distances are means over each shared site's 6 nearest atoms.", "The formation energy is relative to bcc W, bcc Ta and trigonal Se."], "values": {"mixing_energy_meV_per_atom": 7.0, "interaction_parameter_eV_per_shared_site": 0.112, "formation_energy_eV_per_atom": -0.689, "net_spin_moment_μB_per_atom": 0.0, "density_g_per_cm3": 9.0, "volume_Å3_per_atom": 20.96, "volume_above_vegards_law_percent": -0.7, "mean_nearest_neighbour_distances_Å": {"Ta–Se": 2.57, "W–Se": 2.54}}, "structure": {"cell": {"a": 3.34, "c": 13.019}, "sites": [[{"Ta": 0.25, "W": 0.75}, "2c", "1/3", "2/3", 0.25], ["Se", "4f", "1/3", "2/3", 0.6224]], "relaxed_in": "r²SCAN+rVV10", "starting_structure": "one between the relaxed TaSe2 and WSe2, both begun in the structure of TaSe2, which is a calculated one from the Materials Project"}, "ground_state": {"method": "r²SCAN+rVV10", "program": "dft", "energy_above_hull_meV_per_atom": 7}, "notes_on_the_results": {"notes": ["The cell has no gap in r²SCAN+rVV10, so HSE06 wasn't run.", "The mixing energy takes the end members on the cell's own k-points, and would be 7.0 meV per atom with them on their usual meshes. In our tests on small cells of metals, the k-points left errors of up to 4 meV per atom in the mixing energy.", "The cell's spins were started in the antiferromagnetic order that was found for TaSe2. No other start was tried, so a lower state may exist, and a real alloy's spins may be disordered. The mixing energy is taken from each end member's own lowest state, which for WSe2 has no moments.", "The cell ended with next to no moment.", "The structure is the supercell's average, in TaSe2's symmetry, and the atoms lie up to 0.10 Å from its sites. A learned potential took the relaxation's first steps, and DFT finished it."]}, "run_times": {"this_property": ["r²SCAN+rVV10 single point, 5 runs (6 atoms): from 8 s (432 k-points, light settings) to 24 s (576 k-points, spin-polarised, light settings) on 4 vCPUs, summing to 76 s.", "r²SCAN+rVV10 single point, 5 runs (spin-polarised, light settings): from 5 s (12 atoms, 288 k-points) to 17 s (24 atoms, 108 k-points) on 16 vCPUs, summing to 51 s.", "r²SCAN+rVV10 single point, 2 runs (spin-polarised, light settings): 3 s (12 atoms, 288 k-points) and 3 s (24 atoms, 108 k-points) on one H100 GPU.", "r²SCAN+rVV10 relaxation, 3 runs (spin-polarised): from 14 s (6 atoms, 363 k-points, 7 steps) to 45 s (24 atoms, 256 k-points, 2 steps) on 16 vCPUs, summing to 93 s.", "r²SCAN+rVV10 relaxation, 2 runs (spin-polarised, 6 steps): 4 s (6 atoms, 1,024 k-points) and 5 s (24 atoms, 40 k-points) on one H100 GPU.", "r²SCAN+rVV10 single point with band energies, 3 runs (24 atoms, 256 k-points, spin-polarised): from 43 s (bands at 18 k-points) to 2.2 min (bands at 79 k-points) on 16 vCPUs, summing to 3.6 min.", "r²SCAN+rVV10 single point with band energies (24 atoms, 24 k-points, bands at 15 k-points, spin-polarised): 3 s on one H100 GPU.", "r²SCAN+rVV10+SOC single point with band energies (24 atoms, 24 k-points, bands at 15 k-points): 31 s on one H100 GPU.", "The learned potential PET-MAD, first guess at the structure, which DFT may not use (6 atoms): 12 s on 4 vCPUs (AMD EPYC).", "r²SCAN+rVV10 single point, 2 runs (6 atoms, 98 k-points, spin-polarised): 8 s each on 4 vCPUs (AMD EPYC).", "r²SCAN+rVV10 single point, 4 runs: from 17 s (6 atoms, 720 k-points) to 3.6 min (24 atoms, 180 k-points, spin-polarised) on 16 vCPUs, summing to 7.4 min.", "r²SCAN+rVV10 relaxation, 5 runs (6 atoms): from 7 s (98 k-points, 2 steps) to 12 s (98 k-points, 8 steps) on 4 vCPUs (AMD EPYC), summing to 44 s.", "r²SCAN+rVV10 relaxation, 2 runs (48 atoms, 20 k-points, spin-polarised, 6 steps): 2.7 to 2.9 min each on 16 vCPUs (AMD EPYC).", "r²SCAN+rVV10 single point with band energies, 2 runs (6 atoms, 98 k-points): 7 s (bands at 27 k-points) and 9 s (bands at 70 k-points) on 4 vCPUs.", "The learned potential PET-OMat, relaxations of the shaken end members, with the choice of their supercell (48 atoms): 3.8 min on 4 vCPUs (AMD EPYC).", "icet and the learned potential PET-OMat, search for a special quasirandom structure, and its relaxation to start DFT from (48 atoms): 4.1 min on 4 vCPUs (AMD EPYC).", "r²SCAN+rVV10 relaxation, unconverged (48 atoms, 20 k-points, spin-polarised, 6 steps): 4.8 min on 16 vCPUs (AMD EPYC).", "Together these used 7.1 vCPU-hours and 50 s of an H100.", "Of these, the runs added for a random alloy's supercell (methods run: r²SCAN+rVV10, a learned potential) used 7.1 vCPU-hours and 16 s of an H100.", "A calculation may also rest on runs that weren't added for it.", "Its runs, timed or not, include those on its pure end members."]}}